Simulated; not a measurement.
{"formula": "Hf2ZrC2", "space_group": "R-3m", "property": "Bader charges", "method": {"name": "r²SCAN, with Bader's analysis of the density", "program": "our DFT code", "known_error": "In our tests on over 100 crystals, our DFT code's and VASP's mean charges of an element differed by 0.01 e in the median, and by about 0.3 e at most, in perchlorates, where our DFT code's match a calculation with all the electrons."}, "notes": ["A Bader charge is not an oxidation state: in a salt it's usually smaller, and in an alloy it also counts how the atoms share the space.", "Our own script averages the atoms' charges, and gives any maximum of the density on a bond between two like atoms of a non-metal or metalloid to those atoms.", "Electrons between the atoms, as in an electride, count as an atom's unless the density has a maximum there.", "The values leave out spin–orbit coupling."], "structure": {"cell": {"a": 3.309, "c": 24.063}, "sites": [["Hf", "6c", 0, 0, 0.2257], ["Zr", "3a", 0, 0, 0], ["C", "6c", 0, 0, 0.3926]], "relaxed_in": "r²SCAN", "starting_structure": "a calculated one from the Alexandria database"}, "values": {"mean_charges_e": {"Hf": 1.21, "Zr": 1.92, "C": -2.17}, "mean_basin_volumes_Å3": {"Hf": 17.8, "Zr": 11.7, "C": 14.4}}, "ground_state": {"method": "r²SCAN", "program": "our DFT code", "energy_above_hull_meV_per_atom": 42, "magnetic_order": "none"}, "run_times": {"this_property": ["Our DFT code, r²SCAN single point with Bader charges (5 atoms, 1,250 k-points): 16 s on 4 vCPUs (AMD EPYC)."]}}